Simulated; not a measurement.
{"formula": "Ba(ClO3)2", "space_group": "Fdd2", "property": "band gap", "method": {"name": "HSE06, without phonons or spin–orbit coupling, but for the values that name the coupling", "program": "dft"}, "notes": ["Coordinates of k are in the reciprocal axes of the conventional cell."], "values": {"band_gap_eV": 7.13, "gap_type": "indirect", "valence_top_at": "Γ", "conduction_bottom_at": "zone-boundary point k = (1, 0, 0)", "least_direct_gap_eV": 7.24, "least_direct_gap_at": "zone-boundary point k = (1, 0, 0)", "band_gap_with_spin_orbit_eV": 7.12}, "structure": {"cell": {"a": 11.821, "b": 13.448, "c": 7.692}, "sites": [["Ba", "8a", 0, 0, 0], ["Cl", "16b", 0.0504, 0.2304, 0.6898], ["O", "16b", 0.0224, 0.3575, 0.2329], ["O", "16b", 0.0331, 0.1922, 0.1303], ["O", "16b", 0.1194, 0.2032, 0.5374]], "relaxed_in": "r²SCAN", "starting_structure": "a calculated one from the Materials Project"}, "ground_state": {"method": "r²SCAN", "program": "dft", "energy_above_hull_meV_per_atom": 131, "band_gap_eV": 5.88, "magnetic_order": "none"}, "notes_on_the_results": {"notes": ["The gap with spin–orbit coupling is HSE06's, less the 0.01 eV that the coupling takes from the gap in r²SCAN on this structure."], "on_the_method": {"known_error": "In our tests on 19 crystals other than halides to which it gave over 6 eV, HSE06 missed the measured gap, mostly an edge of absorption, by 0.65 eV on average, and was usually too narrow."}}, "run_times": {"this_property": ["HSE06 single point with band energies (18 atoms, 3×3×3 k-mesh, bands at 5 k-points): 30 s on 16 vCPUs (AMD EPYC).", "r²SCAN+SOC single point with band energies (18 atoms, 32 k-points, with a search for the band edges over many further k-points): 96 s on 16 vCPUs (AMD EPYC).", "Together these used 34 vCPU-minutes.", "Of these, the runs added for a study of the band edges with spin–orbit coupling (methods run: r²SCAN+SOC) used 26 vCPU-minutes.", "A calculation may also rest on runs that weren't added for it."]}}